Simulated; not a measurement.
{"formula": "Ce8Sb2S15", "space_group": "I4_1cd", "property": "band gap", "units": {"band gap": "eV"}, "notes": ["A calculated gap leaves out vibrations, spin–orbit coupling and excitons, unless its method names them. A gap of 0 means none, or one under 0.05 eV.", "The starting structure is a measured one from the Crystallography Open Database, with 100 atoms in the primitive cell.", "Each ground state has the lowest of a few collinear magnetic orders, which needn't be the real crystal's.", "A method without structure_from relaxed the crystal itself. Its time sums all of its runs on this crystal, with any search of magnetic orders. A method with structure_from starts from that ground state, whose runs its time leaves out, and so does one with relaxed_again_from, which then relaxes the crystal by its own method. Runs on elements and free atoms, which many crystals share, are mostly left out too. Machines differ, so like runs' times can differ severalfold. K-points are counted before symmetry."], "calculated": {"the local density approximation": [{"method": "LDA", "program": "our DFT code", "notes": ["The ground state's runs didn't search the filling of the open d or f shell, so a state of lower energy, perhaps with a gap, may have been missed."], "values": {"band gap": 0.0}, "magnetic_order": "ferromagnetic, undecided", "vCPU_hours": 1488, "longest_run": "Our DFT code, LDA single point with band energies (100 atoms, 75 k-points, bands at 37 k-points, spin-polarised): 6.5 h on 16 vCPUs (Intel Xeon)"}], "GGAs": [{"method": "PBEsol", "program": "our DFT code", "notes": ["The ground state's runs didn't search the filling of the open d or f shell, so a state of lower energy, perhaps with a gap, may have been missed."], "values": {"band gap": 0.0}, "magnetic_order": "ferromagnetic, undecided", "vCPU_hours": 1769, "longest_run": "Our DFT code, PBEsol single point with band energies (100 atoms, 75 k-points, bands at 37 k-points, spin-polarised): 6.3 h on 16 vCPUs (Intel Xeon)"}]}, "without_a_value": [{"methods": ["r²SCAN in our DFT code"], "why": "It gave no result. The electrons settled in another state when the bands were calculated."}, {"methods": ["HSE06 in our DFT code", "HSE06+D3 in our DFT code", "HSEsol in our DFT code", "PBE0 in our DFT code", "B3LYP in our DFT code", "r²SCANh in our DFT code", "r²SCAN0 in our DFT code"], "why": "It gave no result. The electrons did not reach self-consistency."}, {"methods": ["RPBE in our DFT code", "revPBE in our DFT code", "BLYP in our DFT code", "revPBE+D3 in our DFT code", "r²SCAN+rVV10 in our DFT code", "r²SCAN+D3 in our DFT code", "r²SCAN+D4 in our DFT code", "AM05 in VASP", "BEEF-vdW in VASP", "vdW-DF2 in VASP", "rev-vdW-DF2 in VASP", "optB86b-vdW in VASP", "optB88-vdW in VASP", "vdW-DF-cx in VASP", "vdW-DF3-opt2 in VASP", "rVV10 in VASP", "LAK in VASP", "PBEsol in VASP", "r²SCAN in VASP", "PBE in VASP", "PBE in our DFT code", "PBE+D3 in our DFT code", "SCAN in VASP", "revTPSS in VASP", "MS2 in VASP", "r²SCAN-L in VASP", "OFR2 in VASP"], "why": "It gave no result. It was stopped before it finished."}, {"methods": ["r²SCAN in ABINIT"], "why": "Our set-up doesn't run it."}, {"methods": ["QSGW with the vertex", "QSGW", "evGW₀", "G₀W₀ (start: r2SCAN)", "G₀W₀ (start: HSE06)", "G₀W₀ (start: PBE)", "spin-polarised G₀W₀ (start: r2SCAN)", "spin-polarised G₀W₀ (start: HSE06)", "G₀W₀ with spin–orbit coupling", "G₀W₀ with the Bethe–Salpeter equation", "DFT+DMFT", "DMFT on the frontier bands", "the Hubbard-I limit", "the gap with temperature, on r²SCAN in our DFT code", "an optimally tuned hybrid", "a range-separated dielectric-dependent hybrid", "a dielectric-dependent hybrid", "HSE06 with spin–orbit coupling", "a middle-range hybrid, on r²SCAN in our DFT code", "a hybrid functional (hybrid: HSE06), on r²SCAN in our DFT code", "a hybrid functional (hybrid: PBE0), on r²SCAN in our DFT code", "a hybrid functional (hybrid: B3LYP), on r²SCAN in our DFT code", "a hybrid functional (hybrid: r2SCANh), on r²SCAN in our DFT code", "a hybrid functional (hybrid: r2SCAN0), on r²SCAN in our DFT code", "a long-range corrected hybrid (hybrid: CAM-B3LYP), on r²SCAN in our DFT code", "a long-range corrected hybrid (hybrid: LC-wPBE), on r²SCAN in our DFT code", "linear response for U and V", "linear response for U and V in r²SCAN", "ACBN0", "r²SCAN+U on the 4f shell", "the DFT-1/2 method", "the GLLB-SC potential", "the mBJ potential", "a meta-GGA made for gaps (functional: TASK)", "a meta-GGA made for gaps (functional: mTASK)", "a meta-GGA made for gaps (functional: HLE17)", "a meta-GGA made for gaps (functional: LAK)", "a study of the band edges with spin–orbit coupling", "an absorption spectrum", "spin-polarised G₀W₀ (start: r2SCAN+U)", "DFT+DMFT (bands: pbesol)"], "why": "Our set-up doesn't run it: It has no ground state to start from. The electrons settled in another state when the bands were calculated."}]}